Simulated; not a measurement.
{"title": "Selective deposition: a molecule's loss from a full layer of EtOH [ethanol] on bare TiN(100), by H₂ [hydrogen]", "notation": "A star marks what is bound to the surface. Where an atom or a bond is called the face's, it may be the layer's.", "scope": "Only a few sorts of loss were searched, and “the by-product” is whatever leaves the layer. The co-reactant has to react within the layer. Any that splits elsewhere on the metal and diffuses in is left out. No other isomer of what leaves was searched.", "series": [{"series": "Selective deposition: a molecule's loss from a layer of EtOH [ethanol] on each surface, by H₂ [hydrogen]", "what_changes": "the surface"}, {"series": "Selective deposition: a molecule's loss from a layer of each inhibitor on bare TiN(100), by H₂ [hydrogen]", "what_changes": "the inhibitor"}, {"series": "Selective deposition: a molecule's loss from a layer of EtOH [ethanol] on bare TiN(100), by each co-reactant", "what_changes": "the co-reactant"}], "method": {"slab": "The slab was cut from the bulk crystal, with 4 atomic layers. The lowest 2 are held at the bulk's places. Its pattern was then repeated in a wider cell. It carries a layer of C₂H₅O from EtOH, held by O–Ti bonds (EtOH → C₂H₅O* + ½ H₂), with 12 in the cell, or 6.7 per nm². Learned potentials proposed that packing, and it's full by our own criterion. For each sort of loss up to three molecules were tried, from the half that the potential finds better held (or the nearest pairs, for a disulfide), and the easiest is given. A weaker one may go sooner, and the last ones later. For this record DFT relaxed all but the 80 held atoms of the slab's 256 (Ti₈₀C₂₄H₆₀N₈₀O₁₂), in a periodic cell of 13.36 by 13.36 Å at 90° (1.78 nm²) that is 27.5 Å high.", "dft": "Plane-wave PAW DFT, with a cutoff of 540 eV (around which the plane waves fade out), a 2×2 mesh of k-points shifted from Γ by 0.5 and 0.5 of a step, Gaussian smearing of 0.2 eV and a dipole correction. Each gas is one molecule in a box, at the same cutoff. Structures were converged on r²SCAN+rVV10's own forces, to 0.03 eV/Å unless a doubt says otherwise, by our optimiser, in which a learned potential only chooses the next point. Each energy is then a single point with a search for lower electronic states, magnetic ones included. The values in optB88-vdW, rev-vdW-DF2 and RPBE are such single points on r²SCAN+rVV10's structures, and not those methods' own minima or saddles. RPBE has no dispersion term, so can put a state that dispersion binds, as it does a large adsorbed molecule, far too high.", "search_for_poses": "The bound state is the lowest unreacted one that the searches for reactions met, so only places near the reacting sites were tried.", "search_for_reactions": "The sorts of reaction were chosen by rule, from the molecule's groups and the face's sites. Each was searched with the potential PET-MAD (PET-MAD-S 1.6, learned from r²SCAN without spin), with D3(BJ) added, from many docked starts at a few sites of each kind, by climbing from half-made bonds and by driving them. DFT followed the likeliest paths of the likeliest sorts, going by their tops and by how firmly their products are held. A product is its own path's, and a lower one may lie at another site. A saddle has a negative curvature in DFT, and was followed down on both sides. No barrier was searched for between the gas, the bound state and a path's own start. A lower path, or another reaction altogether, may exist.", "warnings": "The optimiser's points go through the program's interface for dynamics, which can warn of a trajectory's energy whenever the search jumps to an unrelated structure. A real change of electronic state at a given structure shows against its single point, and is then listed as a doubt.", "states": "All of these are r²SCAN+rVV10's, unless a key names another method. An atom's number is its place in the cell, and a bonded neighbour is any atom within about 1.3 times the sum of the covalent radii, which at a saddle can be a mere contact. Energies count from the surface before the step, with any arriving gas far away. An imaginary wavenumber is from DFT's curvature along a direction that the optimiser's model gave, so its size is a lower limit. Where a molecule has no bound empty level, its LUMO is a state of its box. A d band's centre is taken from 10 eV below the Fermi level to 5 eV above. The dipole is the whole cell's, and is positive where its positive end is on top. Lists of vibrations hold the other atoms still, and so can give a smaller imaginary one. Positions are those of the molecule and the atoms that hold it, with the vacuum along +z."}, "known_errors": ["This method's transition states missed our check against measurements: r²SCAN+rVV10 put 18 of 19, mostly of small molecules on silicon and metals, lower against the gas than experiments do, and was off by 0.38 eV on average (76% of their mean size, or 3.7 decades in a rate at 250 °C), and rev-vdW-DF2 by 0.30 eV (59%). A second check judged r²SCAN+rVV10's mean errors by pass marks that we fixed beforehand. Its measurements are mostly of small molecules, and its desorptions mostly of weakly bound ones, near 200 K. The 55 free-energy barriers to desorption from metals were 22% off, mostly too high, which passes, but is no better than guessing one value for all (rev-vdW-DF2 was 30% off, mostly too low, and misses). Without Au and Ag r²SCAN+rVV10's error is 32%, which would miss. The 31 on bare oxides and graphite were 18% off, which passes (rev-vdW-DF2 was 29% off, and misses). The 20 prefactors of desorption were 1.5 decades off, mostly too high, which only just passes, but is no better than guessing one value for all. The 16 free-energy barriers to a first reaction on metals were 26% off, mostly too low, which misses (rev-vdW-DF2 was 26% off, mostly too low, and misses). The 14 free-energy barriers to a layer's decomposition on metals were 51% off, mostly too high, which misses, and is no better than guessing one value for all (rev-vdW-DF2 was 50% off, and misses). The worst was four times too high, in a perfect layer that left its fragments no free site, and 3 more layers gave no value. The 10 chances that a precursor reacts at a collision were 4.2 decades off, too high in 8, which misses, and is no better than guessing one value for all (rev-vdW-DF2 was 4.0 decades off, too high in 8, and misses). About half of those references are our estimates from the dose that saturates a face, whereas the calculation is for its best site. The 12 chances that H₂ or CH₄ reacts at a collision with a metal were 1.6 decades off, too high in 12, which passes (rev-vdW-DF2 was 1.0 decades off, too high in 10, and passes). The 43 full layers' densities were 27% off, which misses. On metals the outcome was right for 42 of 43 molecules that react on heating, and 18 of 27 that leave whole, which misses. Another 5 of its slowest cases hadn't ended. No rate was checked for a precursor of Mo, Ru or Hf, on a native oxide, or for any precursor on a layer.", "Outside the rates, energies are electronic ones, extrapolated to no smearing, with no zero-point, thermal or entropy terms and no spin–orbit coupling. They hold for this slab and coverage, and the slab's size wasn't varied for this case.", "The layer is one small, perfect patch, and its neighbours' rearranging adds noise to every energy. A molecule beside a gap, a step or an earlier loss may go much sooner. One that has made further bonds to the face or to its neighbours, which this layer leaves out, may go much later.", "These are calculated steps on ideal slabs, and no forecast of whether or where a film grows, even where the methods agree. A rule that we built on such steps called 22 of 50 published cases of selective deposition rightly (44%), where always saying “no selectivity” gets 25."], "binding": {"value": {"quantity": "adsorption energy, which is negative where it binds. With its sign turned it's the barrier to desorption, if none lies in the way of adsorption", "eV": {"r²SCAN+rVV10": -0.03, "optB88-vdW": 0.05, "rev-vdW-DF2": 0.05, "RPBE": 0.53}, "agreement": "The slab's 3 methods with dispersion lie on both sides of zero, and span 0.08 eV."}, "held_by": "no bond or hydrogen bond, going by distances", "shortest_distances_Å": {"its H to the face's Ti": 2.13}, "states": {"the surface alone": {"bonded_neighbours_Å": {"Ti128": "N108 1.97, N159 2.10, N158 2.10, N147 2.11, N146 2.13"}, "bader_charges_e": {"Ti128": 1.87}, "work_function_eV": 3.28, "d_band_centres_from_the_fermi_level_eV": {"Ti128": 0.55}, "dipole_e_Å": -0.8}, "the free molecule": {"bonded_neighbours_Å": {"H257": "H258 0.74", "H258": "H257 0.74"}, "bader_charges_e": {"H257": 0.0, "H258": 0.0}, "homo_lumo_gap_eV": {"r²SCAN+rVV10": 10.91}}, "the bound molecule": {"bonded_neighbours_Å": {"Ti128": "N108 2.01, N159 2.09, N158 2.11, N147 2.12, N146 2.15, H258 2.13", "H257": "H258 0.76", "H258": "H257 0.76, Ti128 2.13"}, "bader_charges_e": {"Ti128": 1.85, "H257": 0.04, "H258": -0.05, "sum over the atoms from the gas": -0.01}, "work_function_eV": 3.23, "dipole_e_Å": -0.75}}, "vibrations": {"method": "r²SCAN+rVV10, harmonic, with imaginary wavenumbers written as negative", "moving_atoms": "H2", "zero_point_energy_less_the_reactants_eV": 0.15, "wavenumbers_per_cm": [4081, 1019, 657, 455, 373, 279]}, "positions_Å": "N108 13.36 6.67 10.21; Ti128 13.35 6.71 12.22; N146 12.70 4.67 12.30; N147 15.35 6.01 12.33; N158 11.35 7.36 12.28; N159 14.03 8.69 12.30; H257 12.74 6.52 14.27; H258 13.35 6.98 14.33"}, "reactions": [{"sort": "the group's replacement by the co-reactant", "equation": "C₂H₅O* + H₂ → EtOH + H*", "reacting_bonds": {"where_the_path's_search_began": "at a Ti atom bonded to five N, for the first molecule that was tried", "bonds_to_form": ["H258–O251"], "bonds_to_break": ["H257–H258"], "pairs_that_the_search_drew_together": ["H257–Ti128"], "bonds_free_to_break_or_stay": ["O251–Ti123"]}, "outcome": "One saddle was found on the path.", "values": [{"quantity": "barrier, from the bound molecule to the highest saddle", "eV": {"r²SCAN+rVV10": 0.47, "optB88-vdW": 0.51, "rev-vdW-DF2": 0.46, "RPBE": 0.47}, "agreement": "The slab's 3 methods with dispersion span 0.05 eV, or 11% of r²SCAN+rVV10's value."}, {"quantity": "energy of the highest saddle, from the reactants apart", "eV": {"r²SCAN+rVV10": 0.44, "optB88-vdW": 0.56, "rev-vdW-DF2": 0.51, "RPBE": 1.0}, "agreement": "The slab's 3 methods with dispersion agree on the sign, and span 0.12 eV, or 27% of r²SCAN+rVV10's value. RPBE, without dispersion, has the same sign as r²SCAN+rVV10."}, {"quantity": "reaction energy with all the products on the surface, from the reactants apart", "eV": {"r²SCAN+rVV10": 0.4, "optB88-vdW": 0.53, "rev-vdW-DF2": 0.48, "RPBE": 0.94}, "agreement": "The slab's 3 methods with dispersion agree on the sign, and span 0.13 eV, or 32% of r²SCAN+rVV10's value. RPBE, without dispersion, has the same sign as r²SCAN+rVV10."}, {"quantity": "reaction energy with the by-product in the gas, from the reactants apart", "eV": {"r²SCAN+rVV10": 2.13, "optB88-vdW": 2.23, "rev-vdW-DF2": 2.01, "RPBE": 0.93}, "agreement": "The slab's 3 methods with dispersion agree on the sign, and span 0.22 eV, or 10% of r²SCAN+rVV10's value. RPBE, without dispersion, has the same sign as r²SCAN+rVV10."}, {"quantity": "desorption energy of the by-product, which includes the surface's relaxation afterwards, with no barrier searched for", "eV": {"r²SCAN+rVV10": 1.73, "optB88-vdW": 1.7, "rev-vdW-DF2": 1.53, "RPBE": -0.01}, "agreement": "The slab's 3 methods with dispersion agree on the sign, and span 0.20 eV, or 12% of r²SCAN+rVV10's value."}], "states": [{"state": "the path's start", "is": "a minimum", "energy_eV": -0.03, "lengths_Å": {"H258–O251": 2.66, "H257–H258": 0.76, "H257–Ti128": 2.15, "O251–Ti123": 1.8}, "bonded_neighbours_Å": {"Ti123": "O251 1.80, N155 2.12, N158 2.12, N159 2.13, N156 2.14, N103 2.33", "Ti128": "N108 2.01, N159 2.09, N158 2.11, N147 2.12, N146 2.15, H258 2.13", "O251": "C250 1.39, Ti123 1.80", "H257": "H258 0.76", "H258": "H257 0.76, Ti128 2.13"}, "bader_charges_e": {"Ti123": 2.06, "Ti128": 1.85, "O251": -1.16, "H257": 0.04, "H258": -0.05, "sum over the atoms from the gas": -0.01}, "work_function_eV": 3.23, "dipole_e_Å": -0.75, "other_bonds_since_the_reactants": "Ti128–H258 formed"}, {"state": "the saddle", "is": "a saddle", "energy_eV": 0.44, "lengths_Å": {"H258–O251": 1.21, "H257–H258": 1.01, "H257–Ti128": 1.91, "O251–Ti123": 2.03}, "angles_deg": {"H257–H258–O251": 178, "Ti123–O251–H258": 98}, "imaginary_wavenumber_per_cm": 759, "bonded_neighbours_Å": {"Ti123": "O251 2.03, N155 2.09, N156 2.09, N103 2.13, N159 2.14, N158 2.14", "Ti128": "H257 1.91, N108 2.07, N159 2.10, N158 2.11, N147 2.12, N146 2.14", "O251": "H258 1.21, C250 1.42, Ti123 2.03", "H257": "Ti128 1.91", "H258": "O251 1.21"}, "bader_charges_e": {"Ti123": 1.99, "Ti128": 1.9, "O251": -1.17, "H257": -0.45, "H258": 0.45}, "work_function_eV": 3.27, "dipole_e_Å": -0.79}, {"state": "the path's end", "is": "a minimum", "energy_eV": 0.4, "lengths_Å": {"H258–O251": 1.04, "H257–H258": 1.3, "H257–Ti128": 1.82, "O251–Ti123": 2.13}, "bonded_neighbours_Å": {"Ti123": "N103 2.08, N155 2.09, N156 2.09, N159 2.13, N158 2.14, O251 2.13", "Ti128": "H257 1.82, N108 2.10, N159 2.11, N147 2.11, N158 2.12, N146 2.14", "O251": "H258 1.04, C250 1.43, Ti123 2.13", "H257": "Ti128 1.82", "H258": "O251 1.04"}, "bader_charges_e": {"Ti123": 1.96, "Ti128": 1.91, "O251": -1.2, "H257": -0.51, "H258": 0.56}, "work_function_eV": 3.26, "dipole_e_Å": -0.78}, {"state": "the surface after the step", "is": "a minimum", "lengths_Å": {"H257–Ti128": 1.74}, "bonded_neighbours_Å": {"Ti123": "N103 1.97, N155 2.09, N156 2.10, N159 2.10, N158 2.11", "Ti128": "H257 1.74, N159 2.09, N158 2.11, N147 2.12, N146 2.16, N108 2.16", "H257": "Ti128 1.74"}, "bader_charges_e": {"Ti123": 1.88, "Ti128": 1.92, "H257": -0.49}, "work_function_eV": 3.37, "dipole_e_Å": -0.88}, {"state": "the leaving gas", "is": "a molecule of C₂H₆O", "lengths_Å": {"H258–O251": 0.96}, "bonded_neighbours_Å": {"O251": "H258 0.96, C250 1.43", "H258": "O251 0.96"}, "bader_charges_e": {"O251": -1.11, "H258": 0.56}, "homo_lumo_gap_eV": {"r²SCAN+rVV10": 6.35}}], "vibrations_at_its_top": {"method": "r²SCAN+rVV10, harmonic, with imaginary wavenumbers written as negative", "moving_atoms": "C2H7OTi", "zero_point_energy_less_the_reactants_eV": 0.11, "wavenumbers_per_cm": [3106, 3062, 3035, 2987, 2972, 1629, 1552, 1500, 1477, 1465, 1398, 1354, 1323, 1242, 1167, 1105, 1070, 1058, 892, 801, 605, 481, 438, 335, 276, 256, 237, 231, 166, 137, 128, 86, -753]}, "positions_Å": {"the saddle": "N103 12.02 9.34 10.26; N108 13.36 6.67 10.23; Ti123 12.02 9.38 12.39; Ti128 13.35 6.71 12.30; N146 12.70 4.67 12.31; N147 15.35 6.02 12.34; N155 10.03 10.01 12.32; N156 12.70 11.35 12.32; N158 11.34 7.35 12.28; N159 14.05 8.70 12.27; C249 13.74 10.63 15.33; C250 12.61 9.64 15.56; O251 12.18 8.98 14.38; H252 13.39 11.45 14.69; H253 14.61 10.14 14.88; H254 14.06 11.06 16.28; H255 12.93 8.87 16.27; H256 11.75 10.17 15.99; H257 13.14 6.98 14.17; H258 12.70 7.89 14.29", "the surface after the step": "N103 12.02 9.34 10.24; N108 13.36 6.67 10.23; Ti123 12.02 9.36 12.21; Ti128 13.35 6.72 12.39; N146 12.70 4.67 12.30; N147 15.35 6.02 12.33; N155 10.04 10.00 12.33; N156 12.71 11.35 12.34; N158 11.35 7.37 12.30; N159 14.02 8.70 12.32; H257 13.21 6.79 14.12"}}], "rates": {"about": "Rates are by transition-state theory, from each named method's energies on r²SCAN+rVV10's structures, with a value for each temperature. The spread is the range of the methods' logarithms. rev-vdW-DF2 and optB88-vdW are close kin, so their agreement shows little. Gases are ideal, with their translation, rigid rotation, symmetry number and spin. Calculated vibrations are r²SCAN+rVV10's harmonic ones, of the whole molecule and of the surface's light atoms that it engages. A small imaginary one counts as real, and any under 50 cm⁻¹ is raised to that. Every site is taken to cover 0.2 nm², to match the calculated one, to ignore its neighbours and to trap each molecule that strikes it while it's empty. Desorption follows from that by detailed balance. “At once” marks a constant over kT/h, about 10¹³ s⁻¹, where this theory fails and no spread is given. A reaction's rate is how fast an unreacted site is converted for good, if that were its only reaction. A layer's group that leaves as a molecule counts as lost only once it's in the gas. The rate includes the wait for a molecule, so it can't exceed the collisions, and methods that all reach that limit may still differ on the barrier. Tunnelling, other conformers and a weakly bound molecule's free gliding are left out, so the spread isn't the whole error. These are single steps on an ideal face, and not rates of growth.", "celsius": [150, 250, 350, 450], "gas_pressure_Pa": 10, "log10_collisions_with_a_site_per_second": [5.3, 5.2, 5.2, 5.1], "the_whole_molecule": {"vibrations": "calculated", "entropy_of_adsorption_J_per_mol_K_at_250_C_and_1_bar": -114, "desorption": {"log10_rate_constant_per_second": {"r²SCAN+rVV10": ["at once", "at once", "at once", "at once"], "rev-vdW-DF2": ["at once", "at once", "at once", "at once"], "optB88-vdW": ["at once", "at once", "at once", "at once"]}}, "log10_share_of_sites_taken_if_it_did_not_react": {"r²SCAN+rVV10": [-10.8, -10.6, -10.5, -10.4], "rev-vdW-DF2": [-11.7, -11.4, -11.2, -11.0], "optB88-vdW": [-11.6, -11.3, -11.1, -10.9], "spread": [0.9, 0.8, 0.7, 0.6]}}, "reactions": [{"equation": "C₂H₅O* + H₂ → EtOH + H*", "vibrations": "calculated", "over_its_transition_state_from_the_bound_molecule": {"log10_prefactor_per_second_at_250_C": 12.1, "arrhenius_activation_energy_eV_at_250_C": {"r²SCAN+rVV10": 0.4, "rev-vdW-DF2": 0.39, "optB88-vdW": 0.44}, "log10_rate_constant_per_second": {"r²SCAN+rVV10": [7.2, 8.2, 8.8, 9.2], "rev-vdW-DF2": [7.5, 8.3, 8.9, 9.4], "optB88-vdW": [6.8, 7.8, 8.5, 9.0], "spread": [0.7, 0.5, 0.4, 0.4]}}, "log10_reverse_rate_constant_per_second": {"r²SCAN+rVV10": ["at once", "at once", "at once", 13.1], "rev-vdW-DF2": ["at once", "at once", "at once", "at once"], "optB88-vdW": ["at once", "at once", "at once", "at once"]}, "desorption_of_its_by_product": {"log10_prefactor_per_second_at_250_C": 18.2, "arrhenius_activation_energy_eV_at_250_C": {"r²SCAN+rVV10": 1.67, "rev-vdW-DF2": 1.47, "optB88-vdW": 1.64}, "log10_rate_constant_per_second": {"r²SCAN+rVV10": [-1.6, 2.2, 4.7, 6.6], "rev-vdW-DF2": [0.8, 4.1, 6.4, 8.0], "optB88-vdW": [-1.3, 2.4, 5.0, 6.8], "spread": [2.4, 1.9, 1.7, 1.4]}}, "log10_chance_that_a_colliding_molecule_reacts_before_it_leaves": {"rev-vdW-DF2": [-22.2, -17.5, -14.3, -12.0], "optB88-vdW": [-24.8, -19.6, -16.1, -13.5]}, "log10_rate_per_site_per_second": {"rev-vdW-DF2": [-16.9, -12.3, -9.1, -6.9], "optB88-vdW": [-19.5, -14.4, -10.9, -8.4]}}]}, "run_times": ["r²SCAN+rVV10 relaxation, with the learned potential PET-MAD choosing the steps, 5 runs (249 to 258 atoms): 365 to 1,001 s each on 16 vCPUs (AMD EPYC, Intel Xeon).", "a run of the DFT code that needed more memory, 2 runs (256 to 258 atoms): 1,021 to 1,173 s each on 16 vCPUs (AMD EPYC).", "r²SCAN+rVV10 single point, with a search for lower electronic states, 2 runs (256 to 258 atoms): 513 to 688 s each on 32 vCPUs (AMD EPYC).", "r²SCAN+rVV10 relaxation of a molecule in the DFT code, with the learned potential PET-MAD choosing the steps, 2 runs (2 to 9 atoms): 13 to 19 s each on 8 vCPUs (AMD EPYC).", "r²SCAN+rVV10 single point of a molecule in the DFT code, with a search for lower electronic states, 2 runs (2 to 9 atoms): 18 s each on 8 vCPUs (AMD EPYC).", "search for the step's paths with the learned potential PET-MAD and D3(BJ) (258 atoms): 6,251 s on 32 vCPUs (AMD EPYC).", "r²SCAN+rVV10 search for saddles and their ends in the DFT code, with the learned potential PET-MAD choosing the steps (258 atoms): 4,689 s on 16 vCPUs (AMD EPYC).", "r²SCAN+rVV10 single point, with a search for lower electronic states, 6 runs (249 to 258 atoms): 1,238 to 1,916 s each on 16 vCPUs (AMD EPYC, Intel Xeon).", "anneals by molecular dynamics, and relaxations with a learned potential, and not DFT (249 atoms): 51 s on one shared H100.", "rev-vdW-DF2 single point of a molecule in the DFT code, with a search for lower electronic states, 2 runs (2 to 9 atoms): 10 to 28 s each on 8 vCPUs (AMD EPYC, Intel Xeon).", "optB88-vdW single point of a molecule in the DFT code, with a search for lower electronic states, 2 runs (2 to 9 atoms): 10 to 27 s each on 8 vCPUs (AMD EPYC, Intel Xeon).", "RPBE single point of a molecule in the DFT code, with a search for lower electronic states, 2 runs (2 to 9 atoms): 6 to 15 s each on 8 vCPUs (AMD EPYC, Intel Xeon).", "rev-vdW-DF2 single point, with a search for lower electronic states (256 atoms): 340 s on 16 vCPUs (AMD EPYC).", "optB88-vdW single point, with a search for lower electronic states (256 atoms): 1,082 s on 16 vCPUs (Intel Xeon).", "RPBE single point, with a search for lower electronic states (256 atoms): 634 s on 16 vCPUs (Intel Xeon).", "rev-vdW-DF2 single points on 4 structures in the DFT code, with a search for lower electronic states (258 atoms): 2,247 s on 16 vCPUs (Intel Xeon).", "optB88-vdW single points on 4 structures in the DFT code, with a search for lower electronic states (258 atoms): 2,396 s on 16 vCPUs (AMD EPYC).", "RPBE single points on 4 structures in the DFT code, with a search for lower electronic states (258 atoms): 1,939 s on 16 vCPUs (AMD EPYC).", "r²SCAN+rVV10 force constants by finite differences in the DFT code, 6 runs (249 to 258 atoms): 351 to 6,074 s each on 16 vCPUs (AMD EPYC, Intel Xeon).", "r²SCAN+rVV10 force constants by finite differences in the DFT code, 2 runs (2 to 9 atoms): 25 to 183 s each on 8 vCPUs (AMD EPYC)."]}